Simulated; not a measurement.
{"step": "CH3C(CH2)CH2* → tmm* + H*", "abbreviations": {"tmm": "trimethylenemethane, C4H6"}, "face": "Ni₂Al₃(10-11)", "about": "Part of a network of reactions for the thermal atomic layer deposition of Ni2Al3 on itself. The slab was cut from the crystal at rev-vdW-DF2's lattice (a = 4.023, c = 4.895 Å), and is 8.5 Å thick, with its lowest 56% of atoms held and Al outermost. In rev-vdW-DF2 it had the lowest surface energy of 27 endings of 9 low-index faces that aren't polar, each in its smallest cell, at chemical potentials midway between those of the film's equilibria with its two neighbouring solids. In rev-vdW-DF2's tests of this slab with Cl, CO and an adatom, a finer k-mesh than the energies' moved an energy of adsorption by up to 0.01 eV (0.9%), a wider cell (where the site was the same) by 0.01 eV (0.9%), and more held layers by 0.04 eV (2.9%), where the percentages are of those energies' mean size.", "method": "Plane-wave PAW DFT in our DFT code. rev-vdW-DF2 made the structures and vibrations, from starts that learned potentials proposed, and r²SCAN+rVV10, optB88-vdW and RPBE are single points on those structures. optB88-vdW is close kin to rev-vdW-DF2, so their agreement shows little, and RPBE has no dispersion, so it binds large fragments too weakly. A star marks what is adsorbed. Each fragment is alone in its cell on a clean face, where a film that grows is crowded and rough. Energies are electronic, with no zero-point energy unless they say so. The slab is Al60Ni30, with its lowest 50 atoms held, in a cell of 1.21 nm² by 25 Å, with a dipole correction. Its k-mesh is 2×2 shifted for structures and 3×3 for energies, which are extrapolated from a Gaussian smearing of 0.2 eV. Each energy had a search for lower electronic states. rev-vdW-DF2's also tested for a magnet, and the other methods have spin only where it found one. Wavenumbers are with the slab held still, so by the reduced mass the stretch of a bond to one of its atoms is too low, by up to about half where that atom is much the lighter. Reactants and products are each at their lowest found, and apart, from runs that aren't among those timed here. Atoms count as bonded within 1.22 times the sum of their covalent radii plus 0.1 Å, and hollows of different stacking aren't told apart.", "search": "The learned potential PET-MAD began 18 scans and 40 guesses with the bonds half made, and refined the lowest, which it also tried at 24 other places. Another learned potential climbed from 32 copies of the lowest tops. DFT tried 3 of the lowest paths, and a lower one may exist. Moves between sites and conformers are taken to be faster than the step. One calculator jumped between all these structures, which is the likely cause of any warning on its trajectory's energy.", "known_errors": ["Against 15 barriers of small molecules on Ru, Rh, Ir and NiAl, derived from measurements (three are those of functionals that match molecular beams, one of them RPBE), the mean absolute error was 0.41 eV (46% of the mean size) in rev-vdW-DF2, 0.50 (55%) in r²SCAN+rVV10, 0.35 (39%) in optB88-vdW and 0.16 (18%) in RPBE. On average rev-vdW-DF2 put the 7 from the gas 0.56 eV (77%) too low, the 5 splittings on the surface 0.29 eV (31%) too low and the 3 recombinations 0.28 eV (22%) too high. In rev-vdW-DF2, 29 differences between them of over 0.2 eV (0.87 on average) were 58% off, and 86% had the right sign. So rev-vdW-DF2 missed our pass mark (0.2 eV and 25%, with differences under 50% off and 85% right in sign). RPBE met it. Trends between faces are barely tested. No measured case had a halogen, a precursor or a large ligand, or was on Mo or a silicide.", "A random 162 steps were searched again on PET-MAD alone, about three times as hard and from another seed. In rev-vdW-DF2 its top was over 0.1 eV lower (about 14% of a typical barrier) in 24, and that much higher in 11. Only 10 of the lower ones were converged saddles that lead to the products, and those were at most 0.5 eV lower.", "As a test of the program alone, VASP made r²SCAN+rVV10 single points on the same structures for 1099 steps of smaller fragments without spin. Its barriers differed from our DFT code's by a mean 0.004 eV (0.6% of their mean size), and by at most 0.03."], "outcome": "The top is a saddle that was converged on DFT's forces, with a negative curvature along its mode. DFT relaxations from its two sides gave the structures before and after it. Those could stop at 0.05 eV/Å, so either may be a shelf and no true minimum.", "top_above_the_reactants_eV": {"rev-vdW-DF2": 0.91, "r²SCAN+rVV10": 0.94, "optB88-vdW": 0.91, "RPBE": 0.94, "range": "0.03 eV, 3% of their mean size (0.03 eV without RPBE)"}, "reaction_energy_eV": {"rev-vdW-DF2": -0.52, "r²SCAN+rVV10": -0.67, "optB88-vdW": -0.54, "RPBE": -0.46, "range": "0.21 eV, 38% of their mean size (0.15 eV without RPBE)", "signs": "agree"}, "rates": {"about": "By transition-state theory, at kT/h over the highest in free energy of the top and the two sides, with no tunnelling, diffusion or count of equivalent paths. Where two fragments meet, a constant is per site, and is to be multiplied by both coverages. The adsorbate's atoms vibrate harmonically on a rigid slab, with imaginary modes and those under 50 cm⁻¹ raised to that, which understates the entropy of what is loosely bound.", "°C": [200, 300, 400], "forward": {"rev-vdW-DF2_zero_point_change_to_the_top_eV": -0.15, "rev-vdW-DF2_prefactor_over_the_top_at_300_°C_per_s": "1.0e+13", "log10_rate_constant_per_s": {"rev-vdW-DF2": [4.8, 6.3, 7.3], "r²SCAN+rVV10": [4.5, 6.0, 7.1], "optB88-vdW": [4.8, 6.3, 7.3], "RPBE": [4.6, 6.1, 7.2], "range": [0.3, 0.3, 0.2], "range_without_RPBE": [0.3, 0.3, 0.2]}}, "backward": {"rev-vdW-DF2_zero_point_change_to_the_top_eV": -0.06, "rev-vdW-DF2_prefactor_over_the_top_at_300_°C_per_s": "1.4e+13", "log10_rate_constant_per_s": {"rev-vdW-DF2": [-1.6, 1.0, 2.9], "r²SCAN+rVV10": [-3.4, -0.5, 1.6], "optB88-vdW": [-1.8, 0.8, 2.7], "RPBE": [-1.2, 1.4, 3.2], "range": [2.2, 1.9, 1.6], "range_without_RPBE": [1.8, 1.5, 1.3]}}}, "in_rev-vdW-DF2": {"apart": {"CH3C(CH2)CH2*": "C to 1 Al (×3)", "tmm*": "C to 1 Al (×3)", "H*": "H to 1 Al"}, "along_the_path": {"before": {"eV_against_the_top_on_the_structures_mesh": -0.88, "parting_C8–H10_Å": 1.1, "bonded": "C to 1 Al (×2)"}, "top": {"eV_against_the_top_on_the_structures_mesh": 0.0, "parting_C8–H10_Å": 1.68, "bonded": "C to 1 Al (×2); H to 1 Al"}, "after": {"eV_against_the_top_on_the_structures_mesh": -0.97, "parting_C8–H10_Å": 2.92, "bonded": "C to 1 Al (×3); H to 1 Al"}}, "at_the_top": {"bonds_to_the_slab_Å": {"C1–Al(s)": [2.08], "C5–Al(s)": [2.08], "H10–Al(s)": [1.73]}, "own_bonds_Å": {"C1–C4": 1.46, "C4–C5": 1.47, "C4–C8": 1.39}, "bader_charge_e": -1.64, "bader_charges_e": {"C1": -0.55, "C4": 0.0, "C5": -0.56, "C8": -0.07}, "work_function_eV": {"clean": 3.87, "with_it": 3.93}, "largest_move_of_a_slab_atom_Å": 0.35, "wavenumbers_cm-1": "849i 95 105 128 252 361 374 409 426 479 615 629 702 750 837 860 926 970 987 1018 1064 1191 1286 1360 1395 1425 1497 2924 2939 3008 3011 3031 3114", "structure_Å": "C1 0.00 0.00 2.32; H2 -0.99 0.13 2.79; H3 0.37 -1.02 2.49; C4 0.96 1.04 2.66; C5 2.37 0.85 2.30; H6 2.73 -0.16 2.55; H7 3.04 1.60 2.74; C8 0.48 2.27 3.11; H9 -0.49 2.32 3.61; H10 -0.32 2.94 1.78; H11 1.17 3.09 3.32; Al(s) -0.25 0.05 0.25; Al(s) 2.59 0.90 0.23; Al(s) -0.82 2.99 0.13"}}, "run_times": ["a search for a fragment's poses with the learned potential PET-MAD (101 atoms): 405 s on 16 vCPUs (AMD EPYC).", "a search for a step's saddles with the learned potential PET-MAD (101 atoms): 1,490 s on 16 vCPUs (Intel Xeon).", "rev-vdW-DF2 search for a saddle and its ends in our DFT code, with the learned potential PET-MAD choosing the steps (101 atoms): 1,629 s on 16 vCPUs (AMD EPYC).", "rev-vdW-DF2 relaxation of a slab in our DFT code (90 atoms): 31 s on 16 vCPUs (AMD EPYC).", "rev-vdW-DF2 single point on a slab in our DFT code, with a search for lower electronic states, 3 runs (90 to 101 atoms): 43 to 650 s each on 16 vCPUs (AMD EPYC, Intel Xeon).", "r²SCAN+rVV10 single point on a slab in our DFT code, with a search for lower electronic states, 2 runs (90 to 101 atoms): 135 to 265 s each on 16 vCPUs (AMD EPYC, Intel Xeon).", "optB88-vdW single point on a slab in our DFT code, with a search for lower electronic states, 2 runs (90 to 101 atoms): 32 to 99 s each on 16 vCPUs (AMD EPYC, Intel Xeon).", "RPBE single point on a slab in our DFT code, with a search for lower electronic states, 2 runs (90 to 101 atoms): 42 to 74 s each on 16 vCPUs (AMD EPYC).", "searches for saddles and their ends with a learned potential, and not DFT (101 atoms): 21 s on one shared H100.", "rev-vdW-DF2 force constants of an adsorbate by finite differences in our DFT code, 2 runs (101 atoms): 630 to 725 s each on 16 vCPUs (AMD EPYC)."]}